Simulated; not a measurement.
{"formula": "UNBr", "space_group": "P4/nmm", "property": "electric field gradients and quadrupole couplings", "method": {"name": "r²SCAN+rVV10", "program": "dft", "known_error": "In our tests on 74 crystals, none a known magnet or with a U, 83 quadrupole couplings lay typically 10% from the measured ones, but small ones can be far off, and in four salts with nearly degenerate d orbitals Fe's Mössbauer splittings were mostly 1.6 to 3 times too large."}, "notes": ["The gradients are for atoms at rest. Vzz is the tensor's principal value of largest size. A coupling is the size of eQVzz/h, for the isotope's tabulated quadrupole moment Q (Stone, IAEA, INDC(NDS)-0833, 2021).", "Spin–orbit coupling is left out, which can move the gradients at and beside U. In our tests it moved some heavy elements' by next to nothing, and Bi's in Bi₂Se₃ by over half.", "The gradients are those of the magnetic state, whose order, uneven filling of the orbitals or slight distortion can give a site a gradient or an asymmetry that the structure's symmetry forbids. Where it makes a site's atoms differ, the largest is given. An NQR line leaves out the hyperfine field of that order, which would split it.", "The remaining notes are on the crystal's structure and ground state.", "A partly filled 5f shell has several states in r²SCAN, and a calculation can end in one that is up to 0.1 eV per atom above the lowest, with another gap and another ranking of the magnetic orders. In our tests against measurement, r²SCAN bound U₂N₃ too strongly, by 0.12 to 0.15 eV per atom, though it had UN's formation energy right.", "The ground state's moments on uranium are the spins alone, without the orbital moments that spin–orbit coupling brings. The real moments on uranium, and their order, may be quite different, or they may vanish.", "r²SCAN puts the filled 5f levels of uranium too high and the empty ones too low, so the real gap may be much wider than r²SCAN's, as it was by 1.5 to 2 eV in our tests of three dioxides.", "r²SCAN+rVV10 can choose the wrong magnetic order, or give one to a crystal that really has none."], "caution": "The crystal's structure or ground state is in some doubt; see the notes after the results.", "structure": {"origin_choice": 2, "cell": {"a": 3.972, "c": 7.587}, "sites": [["U", "2c", 0.25, 0.25, 0.1493], ["N", "2a", 0.75, 0.25, 0], ["Br", "2c", 0.25, 0.25, 0.6416]], "relaxed_in": "r²SCAN+rVV10", "starting_structure": "a measured one from the Crystallography Open Database"}, "values": {"sites": {"U": {"Vzz_1e21_V_per_m2": null}, "N": {"Vzz_1e21_V_per_m2": 0.45, "asymmetry": 0.19, "isotope": "14N", "quadrupole_coupling_size_MHz": 0.224, "highest_NQR_line_MHz": 0.178}, "Br": {"Vzz_1e21_V_per_m2": -4.14, "asymmetry": 0.0, "Vzz_axis": "along c", "isotope": "79Br", "quadrupole_coupling_size_MHz": 30.9, "highest_NQR_line_MHz": 15.4}}}, "ground_state": {"method": "r²SCAN+rVV10", "program": "dft", "energy_above_hull_meV_per_atom": 0, "magnetic_order": "antiferromagnetic", "kind_of_order_is_decided_in_this_method": false}, "notes_on_the_results": {"notes": ["In 10²¹ V/m², Vzz comes out as +20.5 (asymmetry 0.04) at U. That isn't given as a value, since the f shell may be partly filled, and this calculation can't be relied on for which of its orbitals are filled.", "By Löwdin's projections, Br's p orbital along the axis of Vzz holds 1.79 electrons, and the two across it 1.76 each on average. These counts move charge from anions to cations, so they compare only between sites with like neighbours, and to about 0.03 electron. In our tests an imbalance of under 0.2 electron followed the gradient poorly.", "The remaining notes are on the crystal's structure and ground state.", "The magnetic order is undecided, since a start with parallel spins from this structure ends lower.", "Relaxed from the crystal's structure, a start with parallel spins ends as low or lower, so the magnetic order is in doubt."]}, "run_times": {"this_property": ["r²SCAN+rVV10 single point with electric field gradients (12 atoms, 160 k-points, spin-polarised): 55 s on 16 vCPUs (AMD EPYC).", "r²SCAN+rVV10 single point (12 atoms, 160 k-points, spin-polarised): 56 s on 16 vCPUs (AMD EPYC).", "Together these used 30 vCPU-minutes."]}}